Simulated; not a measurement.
{"formula": "Zr2Ni3P3", "space_group": "Pnma", "property": "electron–phonon coupling and superconductivity", "method": {"name": "Harmonic phonons and their coupling to the electrons by linear response in PBEsol, without spin–orbit coupling, and then the isotropic Eliashberg equations, with an assumed μ* of 0.13, the conventional value (arXiv:cond-mat/9604124), which we take at the phonons' root mean square energy", "program": "dft", "known_error": "In our tests on 33 superconductors, which were without spin–orbit coupling, it missed the measured transition temperatures by a factor of about two on average, and 19 values of λ that are inferred from experiment by a factor of 1.4."}, "notes": ["The mesh of phonons stands for a supercell 12 Å wide. The electrons' smearing of 0.4 eV, with which the phonons were calculated, can hide a weak charge-density wave. For the sums over the Fermi surface, the phonons and their coupling were interpolated onto a much denser mesh.", "In our test, V and two compounds of Ni got three to five times their measured transitions, and other crystals that are rich in V, Cr or Ni may too.", "A transition temperature of zero means that none was found down to 0.1 K.", "Our own script gets the gap at 0 K, which is Δ and not 2Δ, from the isotropic transition by Mitrović's fit, the coherence length from that gap, and the penetration depth from λ and the plasma energy, as means over directions for a crystal without defects.", "It's in PBEsol since the DFT code's linear response in r²SCAN, as we've set it up, could have outlasted the time that we give a run."], "caution": "Some of these results are doubtful; see the notes after them.", "structure": {"cell": {"a": 12.276, "b": 3.625, "c": 10.001}, "sites": [["Zr", "4c", 0.0041, 0.25, 0.1631], ["Zr", "4c", 0.2908, 0.25, 0.0736], ["Ni", "4c", 0.0169, 0.25, 0.596], ["Ni", "4c", 0.2822, 0.25, 0.3652], ["Ni", "4c", 0.3351, 0.25, 0.7758], ["P", "4c", 0.101, 0.25, 0.3975], ["P", "4c", 0.1464, 0.25, 0.7631], ["P", "4c", 0.3712, 0.25, 0.5553]], "relaxed_in": "r²SCAN", "starting_structure": "a calculated one from the Materials Project"}, "values": {"electron_phonon_coupling_lambda": 0.35, "lambda_by_the_element_that_moves": {"Zr": 0.12, "Ni": 0.15, "P": 0.09}, "three_lowest_branches_share_of_lambda_percent": 5, "most_strongly_coupled_share_of_the_zone_that_gives_half_of_lambda_percent": 43, "superconducting_temperature_K": 0.13, "superconducting_temperature_at_other_mu_star_K": {"0.10": 0.43, "0.16": 0}, "superconducting_temperature_anisotropic_K": 0.16, "superconducting_temperature_by_mcmillans_formula_K": 0.15, "superconducting_temperature_by_allen_and_dynes_formula_K": 0.15, "superconducting_gap_meV": 0.02, "london_penetration_depth_nm": 100, "coherence_length_nm": 1700, "sommerfeld_coefficient_with_phonon_enhancement_mJ_per_K2_per_mol_of_formula_units": 13, "states_of_both_spins_at_fermi_level_per_eV_per_atom": 0.51, "plasma_energy_eV": 2.3, "root_mean_square_fermi_speed_1e6_m_per_s": 0.23, "coupling_weighted_logarithmic_mean_phonon_energy_meV": 22, "coupling_weighted_root_mean_square_phonon_energy_meV": 27, "lambda_times_mean_square_phonon_energy_meV2": 250, "phonon_energy_below_which_half_of_lambda_lies_meV": 20, "highest_phonon_energy_meV": 55}, "ground_state": {"method": "r²SCAN", "program": "dft", "energy_above_hull_meV_per_atom": 0, "magnetic_order": "none"}, "notes_on_the_results": {"notes": ["The values aren't for the structure given, but for the one to which it relaxes again in PBEsol, where its volume is 2.0% smaller.", "The density of states is averaged over much less than 0.1 eV, and a mean over that range differs from it.", "The anisotropic transition temperature is from equations that let the gap vary over the Fermi surface, and follow the density of states away from the Fermi level. At a quarter of that temperature, the middle 90% of the states at the Fermi level have gaps of 0.019 to 0.028 meV, a spread of 41% of their mean. With a transition under 1 K, that spread is unsure, and isn't among the values.", "With an eighth of the points on the mesh for the Fermi surface, λ comes out within 1%, and the transition within 0.1 K. The full mesh's density of states is within 3% of the converged one. The phonons' own mesh wasn't refined. At q = (0, 0, 0.5), q = (0, 0.5, 0.5), q = (0.5, 0, 0), q = (0.5, 0, 0.5), q = (0.5, 0.5, 0) and q = (0.5, 0.5, 0.5) in the reciprocal axes of the cell that is given, where a distortion would double the primitive cell, the phonons are merely interpolated, so an instability there could be missed."]}, "run_times": {"this_property": ["PBEsol single point (32 atoms, 24 k-points): 31 s on 4 vCPUs (Intel Xeon).", "PBEsol single point (32 atoms, 216 k-points): 35 s on 16 vCPUs (Intel Xeon).", "PBEsol relaxation (32 atoms, 80 k-points, 6 steps): 49 s on 16 vCPUs (Intel Xeon).", "PBEsol DFPT electron–phonon coupling with its ground state, Boltzmann resistivity and Eliashberg equations (32 atoms, 108 k-points, 4-point q-mesh, 2,048-point fine k- and q-mesh): 2.5 h on 60 vCPUs (Intel Xeon).", "Together these used 152 vCPU-hours."]}}